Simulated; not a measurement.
{"formula": "Ba5Cd2As4O2", "space_group": "C2/m", "property": "spin–orbit splittings at the band edges", "method": {"name": "r²SCAN with spin–orbit coupling", "program": "dft", "known_error": "In our tests on 11 semiconductors with no atom heavier than tellurium, r²SCAN's split-off energies were typically 5% under the measured ones (in Carrier and Wei, arXiv:cond-mat/0403409), while its gaps are usually too narrow, and its spin splittings have had only one test against measurement (Sakano et al., arXiv:1205.3005)."}, "notes": ["The bands, and so the gap, were made self-consistent with spin–orbit coupling, with no atom moved.", "The crystal has an inversion, which with time reversal keeps every level twofold, so no band's spins are split.", "Coordinates of k are in the reciprocal axes of the conventional cell."], "caution": "The crystal's structure or ground state is in some doubt; see the notes after the results.", "values": {"r²SCAN_gap_without_the_coupling_eV": 0.47, "r²SCAN_gap_with_the_coupling_eV": 0.46, "valence_top_at": "zone-boundary point k = (1, 0, −0.5)", "conduction_bottom_at": "zone-boundary point k = (1, 0, 0)", "valence_spin_splitting_meV": 0, "valence_spin_splitting_coefficient_α_eV_Å": 0, "conduction_spin_splitting_meV": 0, "conduction_spin_splitting_coefficient_α_eV_Å": 0}, "structure": {"cell": {"a": 16.83, "b": 4.657, "c": 11.72, "beta": 131.87}, "sites": [["Ba", "2a", 0, 0, 0], ["Ba", "4i", 0.0267, 0, 0.7036], ["Ba", "4i", 0.2827, 0, 0.6463], ["Cd", "4i", 0.2641, 0, 0.1261], ["As", "4i", 0.3583, 0, 0.002], ["As", "4i", 0.4041, 0, 0.4383], ["O", "4i", 0.132, 0, 0.3113]], "relaxed_in": "r²SCAN+rVV10", "starting_structure": "a guess, made by putting other elements into another crystal's structure, and relaxing or resizing it with learned potentials"}, "ground_state": {"method": "r²SCAN+rVV10", "program": "dft", "energy_above_hull_meV_per_atom": 0, "magnetic_order": "none"}, "notes_on_the_results": {"notes": ["Without the coupling, neither edge is a threefold level that lies clear of the other bands, so no split-off energy is given.", "The remaining notes are on the crystal's structure and ground state.", "In r²SCAN+rVV10, a gap as narrow as this crystal's is often half the real one, or less."]}, "run_times": {"this_property": ["r²SCAN single point (13 atoms, 30 k-points): 9 s on 4 vCPUs (AMD EPYC).", "r²SCAN single point (13 atoms, 135 k-points): 12 s on 16 vCPUs (AMD EPYC).", "r²SCAN single point with band energies, 2 runs (13 atoms, 81 k-points): 8 s (bands at 31 k-points) and 16 s (bands at 140 k-points) on 16 vCPUs (AMD EPYC).", "r²SCAN+SOC single point with band energies (13 atoms, 48 k-points, with a search for the band edges over many further k-points): 20 s on 16 vCPUs (AMD EPYC).", "Together these used 16 vCPU-minutes."]}}